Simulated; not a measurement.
{"property": "segregation of a dopant, solute or vacancy to a planar fault", "host": "Pt", "host_structure": "fcc", "fault": "coherent twin boundary on (1 1 1)", "guest": "Nb on a site of Pt", "series": ["Guests on sites of Pt at the coherent twin boundary on (1 1 1) in fcc Pt"], "definition": "A segregation energy is that of the cell with the guest at a site, less that with it at the reference, 9.1 Å from the fault's middle. A negative one means that the fault binds the guest.", "method": "r²SCAN in our DFT code, with plane waves and PAW, in a fixed periodic cell of 192 sites, in which the faults lie 18 Å apart and the guest 9.7 Å from its images. The learned potential PET-MAD, which knows no charge, relaxed 15 starts, with the guest or its neighbours pushed off each site. r²SCAN relaxed every atom, from each ideal site, keeping each start's symmetry. The plane waves faded out smoothly about a cutoff of 570 eV, with Gaussian smearing of 0.2 eV, and energies are taken to zero width. It was relaxed on 4×4×1 k-points, and its energy is on 7×7×2. Our DFT code's search for lower electronic states ran on each final structure, on the coarser mesh, and included magnetic ones. PBEsol and RPBE repeated the main sites as single points on r²SCAN's structures, at 330 and 330 eV. The structures were scaled by 0.994 for PBEsol and 1.013 for RPBE, which brings the pure host to that functional's own volume. As one of a random few per cent, r²SCAN's single points were repeated in VASP 6.6.1, at 520 eV and from our DFT code's moments, on the coarser mesh and with our DFT code's change to the finer one added. There is no spin–orbit coupling, and no vibration or temperature. Neighbours are listed out to 3.40 Å, or to 1.22 times the nearest one's distance if that is more.", "known_errors": "No segregation energy has been checked directly. The changes that they imply in an intrinsic fault's energy missed their check against four measured alloys of Cu and Ag, with 5 to 10% of solute: all fell, as measured, but the median error was 75% (8 mJ/m²), and the three of Cu fell too far. Wider or longer cells, or denser k-meshes, moved the energies of ten substitutional solutes in nonmagnetic elemental metals by 0.005 eV (5%) on average, and at most by 0.02. Larger cells weren't tried in compounds. A search with three times the starts and no symmetry changed one of 13 cases drawn at random, none of them an interstitial, by over 0.01 eV. That was Ni in TiN, by 0.06, which can leave its site in several directions. A metal's expansion is an estimate, corrected by the finer mesh's stress and a guessed stiffness, and can differ by 0.05 Å from its relaxed structure's.", "doubts": ["Some of these results are doubtful; see the notes after them."], "segregation_energy_on_the_site_nearest_the_fault's_middle_eV": {"r2SCAN": -0.049, "PBEsol": -0.052, "RPBE": -0.044, "r2SCAN in VASP": -0.049}, "agreement": "The methods agree on the sign. They span 0.008, or 16% of their mean size.", "sites": [{"height_ang": 0.0, "segregation_energy_eV": {"r2SCAN": -0.049, "PBEsol": -0.052, "RPBE": -0.044, "r2SCAN in VASP": -0.049}, "r2SCAN": {"without_the_guest": {"stacking": "hexagonal", "neighbours_ang": "6 Pt at 2.787, 6 Pt at 2.808", "bader_charge_e": -0.01}, "neighbours_ang": "6 Pt at 2.754, 6 Pt at 2.763", "move_off_the_site_ang": 0.0, "bader_charge_e": 1.77, "segregation_on_the_coarser_mesh_eV": -0.047}}, {"height_ang": -2.3, "segregation_energy_eV": {"r2SCAN": -0.049, "PBEsol": -0.061, "RPBE": -0.048, "r2SCAN in VASP": -0.049}, "r2SCAN": {"without_the_guest": {"stacking": "cubic", "neighbours_ang": "9 Pt at 2.786, 3 Pt at 2.808", "bader_charge_e": 0.0}, "neighbours_ang": "6 Pt at 2.755, 3 Pt at 2.760, 3 Pt at 2.767", "move_off_the_site_ang": 0.04, "bader_charge_e": 1.78, "segregation_on_the_coarser_mesh_eV": -0.042}}, {"height_ang": -4.57, "segregation_energy_eV": {"r2SCAN": -0.04}, "r2SCAN": {"without_the_guest": {"stacking": "cubic", "neighbours_ang": "12 Pt at 2.786", "bader_charge_e": 0.0}, "neighbours_ang": "3 Pt at 2.743, 9 Pt at 2.755", "move_off_the_site_ang": 0.01, "bader_charge_e": 1.78, "segregation_on_the_coarser_mesh_eV": -0.043}}, {"height_ang": -6.85, "segregation_energy_eV": {"r2SCAN": -0.019}, "r2SCAN": {"without_the_guest": {"stacking": "cubic", "neighbours_ang": "12 Pt at 2.787", "bader_charge_e": 0.0}, "neighbours_ang": "6 Pt at 2.748, 6 Pt at 2.756", "move_off_the_site_ang": 0.0, "bader_charge_e": 1.78, "segregation_on_the_coarser_mesh_eV": -0.015}}, {"height_ang": -9.12, "role": "the reference", "stands_at_eV": 0.0, "r2SCAN": {"without_the_guest": {"stacking": "cubic", "neighbours_ang": "12 Pt at 2.787", "bader_charge_e": 0.0}, "neighbours_ang": "6 Pt at 2.749, 6 Pt at 2.756", "move_off_the_site_ang": 0.0, "bader_charge_e": 1.78}}], "change_in_the_fault's_energy_for_each_percent_of_those_sites_mJ_per_m2": {"about": "It's an estimate for dilute guests spread at random, with no segregation. One part sums the energies on the 5 atomic planes of Pt nearest the fault, and is uncertain by about 2.3, from the reference alone. The other is from the fault's own stress, as each per cent changes the lattice by +0.033%, taken as alike along all axes.", "r2SCAN": -4.7, "its_parts": {"from_the_sites": -5.4, "from_the_lattice": 0.6}}, "relaxation_volume_at_the_reference_from_the_cell's_pressure_r2SCAN_ang3": 1.5, "clean_fault_r2SCAN": {"energy_mJ_per_m2": 163, "expansion_along_the_normal_ang": 0.04, "volume_for_each_site_ang3": 15.34}, "perfect_crystal_r2SCAN": {"space_group": "Fm-3m (225)", "unstrained_cell_to_which_the_indices_refer": {"a_ang": 3.942, "b_ang": 3.942, "c_ang": 3.942, "alpha": 90.0, "beta": 90.0, "gamma": 90.0}, "bulk_modulus_at_fixed_shape_and_sites_GPa": 271}, "structures_r2SCAN": {"about": "The atoms are those nearest the guest, in Å from it, with z along the fault's normal.", "cell_ang": [[8.361, -4.827, 0.0], [0.0, 9.655, 0.0], [0.0, 0.0, 36.49]], "at_a_height_of_0.0_ang": ["Nb 0.000 0.000 0.000", "Pt -1.375 0.794 -2.250", "Pt -1.375 0.794 2.250", "Pt 0.000 -1.588 -2.250", "Pt 0.000 -1.588 2.250", "Pt 1.375 0.794 -2.250", "Pt 1.375 0.794 2.250", "Pt 1.376 2.396 0.000", "Pt 2.763 -0.006 0.000", "Pt -1.387 -2.390 0.000", "Pt 1.387 -2.390 0.000", "Pt -2.763 -0.006 0.000", "Pt -1.376 2.396 0.000", "Pt -2.810 -1.622 -2.302", "Pt -2.810 -1.622 2.302", "Pt 2.810 -1.622 -2.302", "Pt 2.810 -1.622 2.302", "Pt 0.000 3.245 -2.302", "Pt 0.000 3.245 2.302", "Pt 4.172 2.409 0.000", "Pt 0.000 -4.817 0.000", "Pt -4.172 2.409 0.000", "Pt -1.394 -0.805 -4.546", "Pt -1.394 -0.805 4.546", "Pt 0.000 1.610 -4.546", "Pt 0.000 1.610 4.546", "Pt 1.394 -0.805 -4.546", "Pt 1.394 -0.805 4.546", "Pt 4.168 0.792 -2.302", "Pt 4.168 0.792 2.302"], "at_the_reference": ["Nb 0.000 0.000 0.000", "Pt 1.376 0.794 -2.244", "Pt -1.376 -0.794 2.244", "Pt 1.376 -0.794 2.244", "Pt 0.000 -1.589 -2.244", "Pt 0.000 1.589 2.244", "Pt -1.376 0.794 -2.244", "Pt 1.378 2.387 0.000", "Pt 2.756 0.000 0.000", "Pt -1.378 -2.387 0.000", "Pt 1.378 -2.387 0.000", "Pt -2.756 0.000 0.000", "Pt -1.378 2.387 0.000", "Pt 2.812 1.623 2.282", "Pt -2.812 -1.623 -2.282", "Pt 0.000 -3.247 2.282", "Pt 2.812 -1.623 -2.282", "Pt -2.812 1.623 2.282", "Pt 0.000 3.247 -2.282", "Pt 1.396 0.806 4.532", "Pt -1.396 -0.806 -4.532", "Pt 0.000 -1.611 4.532", "Pt 1.396 -0.806 -4.532", "Pt -1.396 0.806 4.532", "Pt 0.000 1.611 -4.532", "Pt -4.166 -0.790 2.273", "Pt 2.768 3.213 -2.273", "Pt -2.768 -3.213 2.273", "Pt 4.166 0.790 -2.273", "Pt -1.399 -4.003 -2.273"]}, "notes_on_the_results": {"doubts": ["The two farthest sites differ by 0.019 eV, or 39% of the largest energy near the fault, so the reference is that uncertain."]}, "run_times": ["r²SCAN relaxation of the perfect crystal, in our DFT code (1 atoms): 16 s on 8 vCPUs (AMD EPYC).", "r²SCAN relaxation of a fault, with single points of it and of the perfect crystal, in our DFT code, in which at least one calculation stopped for want of memory (16 atoms): 1,510 s on 16 vCPUs (Intel Xeon).", "a search of a guest's sites and forms on the learned potential PET-MAD (192 atoms): 65 s on 16 vCPUs (AMD EPYC).", "r²SCAN runs of the wide cell without a guest, in our DFT code (192 atoms): 240 s on 16 vCPUs (AMD EPYC 9755).", "r²SCAN runs of the wide cell without a guest, in our DFT code (192 atoms): 38 s on one H100.", "r²SCAN relaxation and single point of a guest at one site, in our DFT code, 5 runs (192 atoms): 90 to 102 s each on one H100.", "PBEsol search for the perfect crystal's volume, in our DFT code (1 atoms): 5 s on 8 vCPUs (AMD EPYC).", "PBEsol single points on r²SCAN's structures, in our DFT code, 3 runs (192 atoms): 659 to 879 s each on 16 vCPUs (AMD EPYC 9755, Intel Xeon 6975P-C).", "RPBE search for the perfect crystal's volume, in our DFT code (1 atoms): 5 s on 8 vCPUs (AMD EPYC).", "RPBE single points on r²SCAN's structures, in our DFT code, 3 runs (192 atoms): 729 to 904 s each on 16 vCPUs (AMD EPYC, AMD EPYC 9755, Intel Xeon 6975P-C)."]}